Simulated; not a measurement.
{"formula": "NiRh3", "space_group": "Pmmm", "property": "optical response and colour of a metal", "method": {"name": "r²SCAN", "program": "dft", "known_error": "In our tests on 21 metals, its reflectance near 633 nm missed the measured one by 4 percentage points in the median, but by 19 to 28 in copper, TiN and AuAl₂, and in an earlier test by 38 in VN."}, "notes": ["The spectrum is that of independent particles, without local fields or spin–orbit coupling. The free electrons' damping isn't calculated, but taken as 0.1 eV. The transitions between bands are smeared by 0.1 eV, and their lifetimes, which would smooth peaks and dips, are left out.", "A reflectance is a flat surface's at normal incidence, and the colour is that of its mirror reflection in daylight. They and ε are means over polarisations. The film is free-standing and has that mean ε, and the sunlight is AM1.5G. The sphere is far smaller than the wavelength, and a value for a range is a mean over photon energy.", "These are the figures of the magnetic order that is given, and can change much with that order. The plasma energy and colour can be far off if the moments are false.", "The lowest plasmon is taken as the first energy at which ε₁ rises through zero with an ε₂ under 2, or under 5 if that zero is sharp. The strongest peak of energy loss can lie far higher. Over 8 eV ε₁ often grazes zero, so the plasmon can be many eV wide, and another zero could have counted. Its energy hasn't been tested against measurement.", "The remaining notes are on the crystal's structure and ground state.", "r²SCAN can give a metal moments that are too large, or that the real one lacks, and can choose the wrong order."], "caution": "The crystal's structure or ground state is in some doubt; see the notes after the results.", "values": {"unscreened_plasma_energy_of_free_electrons_eV": 6.72, "least_unscreened_plasma_energy_over_polarisations_eV": 6.12, "polarisation_of_plasmon_and_onset": "along a", "lowest_plasmon_eV": 9.03, "interband_onset_eV": null, "reflectance_percent": {"450 nm": 75, "550 nm": 79, "633 nm": 81, "650 nm": 81}, "permittivity_at_633_nm": {"ε1": -33, "ε2": 32}, "interband_ε2": {"0.5 eV": 163, "0.75 eV": 121, "1 eV": 92, "1.25 eV": 63, "1.5 eV": 51, "2 eV": 29, "3 eV": 16, "5 eV": 4.3}, "plasmonic_quality_−ε1/ε2_at_633_nm": 1.1, "colour_CIELAB": {"L*": 91, "a*": 0, "b*": 3, "C*": 3}, "sunlight_absorbed_by_an_opaque_piece_percent": 19, "daylight_through_a_10_nm_film_percent": 11, "width_of_hyperbolic_range_eV": 0.0, "absorption_of_a_small_sphere_in_water_um2_per_um3": {"400 to 700 nm": 7.2, "700 to 1350 nm": 1.6}, "mean_interband_ε2_from_800_to_2500_nm": 92}, "structure": {"cell": {"a": 2.666, "b": 3.715, "c": 5.28}, "sites": [["Ni", "1a", 0, 0, 0], ["Rh", "1c", 0, 0, 0.5], ["Rh", "2t", 0.5, 0.5, 0.2439]], "relaxed_in": "r²SCAN", "starting_structure": "a calculated one from the Alexandria database"}, "ground_state": {"method": "r²SCAN", "program": "dft", "energy_above_hull_meV_per_atom": 36, "magnetic_order": "ferromagnetic"}, "notes_on_the_results": {"notes": ["The free electrons' plasma energy is 6.72 eV (7.4 along a, 6.1 along b and 6.6 along c). The plasmon is given for light polarised along a, where the crystal conducts best. With the transitions between bands, the lowest plasmon lies at 9.03 eV, where that polarisation's ε₁ rises through zero and ε₂, with the free electrons' part, is 1.6.", "For light polarised along a, the ε₂ of the transitions between bands is already over 1 at 0.3 eV, the lowest energy that is looked at, so no onset is given. A clear window, in which it stays under 1 just above the plasmon, is looked for only where the plasmon lies under 5 eV.", "The absorption of a small sphere of it in water has no strong, clear peak between 0.5 and 5 eV, but rises to 99 μm² per μm³ by 5 eV. The sphere's plasmon needs ε₁ near −3.5 and a small ε₂.", "The remaining notes are on the crystal's structure and ground state.", "Another structure of this formula, one built by analogy with a form of NiIr₃, in space group I4/mmm, lies 19 meV per atom below the crystal."]}, "run_times": {"this_property": ["r²SCAN single point with independent-particle optics (4 atoms, 4,180 k-points, 2,090-point k-mesh for the optics, 75 bands, k·p interpolation between the k-points, spin-polarised): 72 s on 16 vCPUs (Intel Xeon)."]}}